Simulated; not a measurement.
{"formula": "YCuAl", "space_group": "P-62m", "property": "plasma frequency and Fermi velocity", "method": {"name": "r²SCAN", "program": "The DFT code and BoltzTraP2 26.3.1", "known_error": "In our tests on 28 metals, its plasma frequencies missed the measured ones by 13% in the median and were mostly too high, most of all in the magnets Fe and FeSn, at 1.7 and 2.6 times the measured."}, "notes": ["BoltzTraP2 interpolated the bands from 252 irreducible k-points. The sums over the Fermi surface are at 300 K, without spin–orbit coupling. The plasma frequency is Drude's, unscreened. All electrons are taken to have one mean free path λ, which isn't calculated. Correlations that make electrons heavier are left out."], "caution": "The crystal's structure or ground state is in some doubt; see the notes after the results.", "structure": {"cell": {"a": 7.013, "c": 4.019}, "sites": [["Y", "3f", 0.4142, 0, 0], ["Cu", "1a", 0, 0, 0], ["Cu", "2d", "1/3", "2/3", 0.5], ["Al", "3g", 0.7668, 0, 0.5]], "relaxed_in": "r²SCAN", "starting_structure": "a calculated one from the Materials Project"}, "values": {"plasma_frequency_eV": 3.73, "rms_fermi_velocity_1e5_m_per_s": 4.05, "resistivity_times_mean_free_path_1e-16_ohm_m2": 15.4, "lowest_plasma_frequency_eV": 3.42, "highest_plasma_frequency_eV": 4.27, "resistivity_times_mean_free_path_along_best_axis_1e-16_ohm_m2": 11.8, "resistivity_times_mean_free_path_along_worst_axis_1e-16_ohm_m2": 18.2}, "ground_state": {"method": "r²SCAN", "program": "dft", "energy_above_hull_meV_per_atom": 0, "magnetic_order": "none"}, "notes_on_the_results": {"notes": ["The plasma frequency is 3.42 eV in the ab plane and 4.27 along c, with a root mean square of 3.73.", "The resistivity times λ is 18.2 × 10⁻¹⁶ Ω m² in the ab plane and 11.8 along c, with a harmonic mean of 15.4.", "The remaining notes are on the crystal's structure and ground state.", "Learned potentials relaxed some other structures of this formula and put them higher, and DFT didn't calculate them, so one may still be lower."]}, "run_times": {"this_property": ["r²SCAN single point with band energies (9 atoms, 360 k-points, bands at 56 k-points): 41 s on 4 vCPUs (AMD EPYC).", "r²SCAN single point with band energies, 4 runs (9 atoms, 360 k-points): from 6 s (bands at 126 k-points) to 17 s (bands at 252 k-points) on 16 vCPUs (AMD EPYC), summing to 47 s.", "BoltzTraP2, band interpolation and Boltzmann transport, 3 runs (9 atoms, 7 bands): from 5 s (56 irreducible k-points) to 7 s (126 irreducible k-points) on 4 vCPUs (AMD EPYC), summing to 18 s.", "Together these used 16 vCPU-minutes."]}}